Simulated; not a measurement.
{"material": "amorphous Si₅₉Al₃₆P₅ oxide", "family": "silicate glasses and oxynitrides", "design": {"base": "Si", "second": "Al", "second_percent": 36, "third": "P", "third_percent": 5, "fourth": null, "fourth_percent": 0, "nitrogen": 0}, "nominal_atomic_percent": {"Al": 12.65, "O": 64.85, "P": 1.76, "Si": 20.74}, "method": "One cell of this glass, which learned potentials quenched from the melt and DFT then relaxed. One cell's values scatter about the glass's. Springs kept the hot anions from pairing. So fast a quench leaves more disorder than a real glass has, and the composition may really crystallise or unmix. VASP then calculated the cells in r²SCAN+rVV10 at one k-point, without spin. A cell counts as relaxed if no force is over 0.15 eV/Å. A learned potential proposes how the ions follow a strain or a field, and directions in which it slides are pinned. That can leave one cell's modulus a fifth too high. The moduli are Voigt's averages, an upper bound. Neighbours are counted within 1.32 times the cation's usual distance to its three nearest anions, and their means are over the cations. The mean bond length averages each kind of bond's median. The formation energy is from the elements' crystals and molecules, whose runs had their own cutoff and k-meshes, with no correction. The electrons' responses are plain r²SCAN's. The spectrum is of independent electrons on a finer mesh, with the empty bands raised by HSE06's shift. Tauc's line is fitted where α is 30,000 to 200,000 per cm, and no gap is given where it ends well below the cells' lowest transitions. The index is at 633 nm, from ε∞ in a finite field, with that spectrum's dispersion.", "check_against_measurements": {"summary": "Against measurements on dense films and bulk glasses of oxides and oxynitrides, this method's mean error, and its root-mean-square error in a change, were: density 1% low and 5% (45 cases); Young's modulus 18% low and 21% (29 cases); index 1% high and 3% (34 cases); dielectric constant κ 3% low and 37% (76 cases); Tauc gap 13% low and 23% (31 cases, and 1 with no value). Over amorphous materials of all sorts, they were 1% high and 2% for 50 bond lengths, and 1% high and 13% for 53 coordination numbers. No formation energy or thermal conductivity was compared.", "properties": {"density": {"bar": "met", "least_change_taken_as_resolved": "12%"}, "Young's modulus": {"bar": "missed, with an error in a change of 21% (23% among films), against a bar of 11% and 64% for predicting no change", "least_change_taken_as_resolved": "26%"}, "refractive index": {"bar": "missed, with an error in a change of 4.1% among films, against a bar of 3.5% and 19% for predicting no change", "least_change_taken_as_resolved": "7%"}, "dielectric constant κ": {"bar": "missed, with an error in a change of 37% (45% among films), against a bar of 15% and 90% for predicting no change", "least_change_taken_as_resolved": "57%"}, "Tauc gap": {"bar": "missed, with an error in a change of 23%, against a bar of 9% and 39% for predicting no change", "least_change_taken_as_resolved": "26%"}, "mean bond length": {"bar": "missed, with an error in a change of 2.7% among films, against a bar of 2% and 22% for predicting no change", "least_change_taken_as_resolved": "4%"}, "mean coordination number": {"bar": "missed, with an error in a change of 13% (15% among films), against a bar of 10% and 69% for predicting no change", "least_change_taken_as_resolved": "17%"}}}, "atoms_in_the_cell": {"Al": 12, "O": 63, "P": 2, "Si": 20}, "density_g_per_cm3": 2.429, "youngs_modulus_gpa": 81.022, "mean_coordination": 4.059, "mean_bond_length_angstrom": 1.675, "formation_energy_ev_per_atom": -2.963, "static_dielectric_constant": 5.108, "refractive_index": 1.517, "tauc_gap_ev": 6.384, "bulk_modulus_gpa": 54.175, "shear_modulus_gpa": 32.39, "electronic_dielectric_constant": 2.273, "hse06_gap_between_levels_at_gamma_ev": 5.791, "failures": [], "structure_from_the_learned_potential": {"cubic_cell_side_angstrom": 11.028, "positions_angstrom": {"Al": [[5.38, 4.033, 0.56], [0.432, 10.68, 3.565], [6.087, 2.763, 8.572], [5.517, 8.102, 7.679], [9.839, 4.148, 1.603], [1.605, 8.398, 1.867], [7.42, 9.776, 6.309], [2.683, 5.117, 5.052], [5.184, 5.179, 8.682], [2.013, 2.159, 5.418], [4.509, 3.395, 5.806], [2.982, 6.157, 10.888]], "O": [[3.347, 1.875, 6.572], [5.363, 3.917, 7.393], [10.152, 4.064, 10.89], [8.47, 10.589, 9.66], [10.058, 4.772, 5.73], [0.98, 4.956, 9.043], [9.109, 2.619, 1.978], [7.062, 9.041, 7.982], [0.288, 4.38, 2.532], [4.54, 5.238, 5.16], [10.816, 0.623, 2.361], [4.351, 10.939, 10.65], [3.262, 0.746, 1.865], [5.573, 7.569, 5.965], [6.87, 5.919, 4.069], [10.79, 6.984, 6.962], [0.773, 7.091, 2.569], [5.971, 10.67, 6.022], [0.163, 10.35, 9.482], [0.697, 7.749, 9.321], [1.241, 6.036, 5.039], [9.702, 6.042, 9.254], [4.372, 5.558, 0.872], [10.022, 3.727, 8.164], [3.461, 5.393, 9.335], [4.718, 7.143, 3.415], [2.969, 3.401, 4.685], [4.273, 10.971, 4.123], [6.765, 6.893, 1.615], [6.809, 0.295, 3.645], [6.523, 9.525, 1.828], [1.986, 9.778, 2.986], [9.804, 7.023, 4.513], [2.551, 9.202, 10.116], [2.77, 5.503, 2.975], [8.314, 0.155, 1.659], [2.722, 4.767, 6.901], [1.588, 5.551, 0.598], [7.75, 8.422, 10.776], [2.711, 0.258, 8.6], [5.922, 0.87, 1.426], [9.373, 8.46, 8.585], [1.769, 0.771, 4.261], [10.439, 9.537, 4.224], [0.6, 2.662, 6.221], [5.745, 6.737, 8.656], [8.779, 5.37, 2.2], [4.903, 1.557, 8.673], [10.018, 1.163, 10.978], [6.366, 4.307, 1.939], [8.524, 0.038, 6.706], [9.076, 2.379, 6.256], [9.927, 1.201, 8.314], [7.555, 1.94, 8.172], [2.607, 2.926, 8.832], [4.46, 9.278, 8.392], [0.563, 9.05, 0.674], [4.386, 2.61, 0.448], [8.774, 8.412, 2.438], [8.024, 8.877, 4.989], [5.963, 4.051, 9.864], [3.152, 7.581, 1.264], [5.549, 2.167, 5.074]], "P": [[6.896, 10.983, 2.16], [8.708, 1.374, 7.363]], "Si": [[5.512, 6.51, 4.752], [9.62, 1.215, 1.518], [10.421, 7.255, 8.488], [10.297, 3.458, 6.593], [7.242, 5.549, 2.489], [8.084, 9.058, 9.306], [10.455, 4.619, 9.453], [9.926, 0.279, 9.666], [10.763, 6.227, 5.517], [1.225, 5.599, 2.189], [3.616, 10.174, 9.385], [2.946, 0.072, 3.276], [4.41, 1.057, 0.749], [7.56, 8.258, 1.375], [5.608, 0.599, 4.817], [0.942, 9.114, 10.162], [9.251, 8.458, 4.04], [2.355, 4.47, 8.416], [3.903, 6.447, 2.231], [3.39, 1.655, 8.184]]}}, "structure_relaxed_by_dft": {"cubic_cell_side_angstrom": 11.016, "positions_angstrom": {"Al": [[5.378, 4.032, 0.562], [0.435, 10.668, 3.568], [6.089, 2.76, 8.563], [5.504, 8.096, 7.676], [9.832, 4.139, 1.604], [1.601, 8.389, 1.864], [7.403, 9.761, 6.302], [2.683, 5.109, 5.041], [5.186, 5.175, 8.678], [2.015, 2.157, 5.415], [4.513, 3.396, 5.798], [2.988, 6.159, 10.874]], "O": [[3.347, 1.876, 6.566], [5.352, 3.913, 7.39], [10.137, 4.067, 10.883], [8.455, 10.588, 9.643], [10.039, 4.764, 5.72], [0.968, 4.952, 9.021], [9.091, 2.618, 1.98], [7.046, 9.032, 7.969], [0.295, 4.362, 2.533], [4.541, 5.23, 5.154], [10.802, 0.621, 2.366], [4.344, 10.919, 10.649], [3.249, 0.755, 1.863], [5.567, 7.565, 5.968], [6.872, 5.917, 4.071], [10.777, 6.98, 6.943], [0.779, 7.078, 2.569], [5.959, 10.658, 6.019], [0.163, 10.33, 9.465], [0.689, 7.729, 9.305], [1.239, 6.023, 5.023], [9.672, 6.032, 9.225], [4.374, 5.554, 0.869], [9.996, 3.715, 8.155], [3.458, 5.391, 9.325], [4.716, 7.139, 3.419], [2.973, 3.396, 4.679], [4.273, 10.958, 4.11], [6.755, 6.886, 1.619], [6.81, 0.293, 3.64], [6.511, 9.516, 1.834], [1.982, 9.767, 2.978], [9.787, 7.01, 4.496], [2.549, 9.174, 10.107], [2.775, 5.493, 2.977], [8.299, 0.157, 1.647], [2.714, 4.771, 6.888], [1.596, 5.541, 0.593], [7.735, 8.42, 10.764], [2.702, 0.263, 8.604], [5.91, 0.868, 1.43], [9.355, 8.455, 8.569], [1.765, 0.772, 4.261], [10.428, 9.529, 4.233], [0.611, 2.668, 6.225], [5.742, 6.736, 8.659], [8.78, 5.371, 2.192], [4.905, 1.554, 8.67], [10.016, 1.166, 10.966], [6.358, 4.303, 1.947], [8.51, 0.029, 6.705], [9.074, 2.36, 6.237], [9.921, 1.197, 8.296], [7.552, 1.942, 8.147], [2.607, 2.928, 8.826], [4.452, 9.27, 8.384], [0.55, 9.027, 0.673], [4.38, 2.615, 0.445], [8.769, 8.411, 2.432], [8.004, 8.861, 4.981], [5.964, 4.044, 9.857], [3.148, 7.574, 1.263], [5.549, 2.171, 5.06]], "P": [[6.888, 10.975, 2.156], [8.701, 1.364, 7.349]], "Si": [[5.513, 6.506, 4.752], [9.608, 1.213, 1.517], [10.399, 7.248, 8.468], [10.283, 3.45, 6.584], [7.243, 5.542, 2.492], [8.066, 9.054, 9.292], [10.432, 4.613, 9.439], [9.919, 0.279, 9.654], [10.747, 6.218, 5.5], [1.23, 5.585, 2.186], [3.608, 10.16, 9.383], [2.941, 0.075, 3.272], [4.4, 1.062, 0.749], [7.549, 8.254, 1.375], [5.609, 0.599, 4.809], [0.937, 9.093, 10.148], [9.238, 8.451, 4.035], [2.352, 4.472, 8.405], [3.907, 6.441, 2.23], [3.389, 1.656, 8.18]]}}, "run_times": ["melt and quench on the learned potential PET-MAD-S 1.6 (with VASP's single points, to correct its pressure), 6 runs (97 to 99 atoms): 5,275 to 6,835 s each on 4 vCPUs (AMD EPYC).", "r²SCAN+rVV10 relaxation in VASP, 6 runs (97 to 99 atoms): 232 to 835 s each on 16 vCPUs (AMD EPYC, Intel Xeon).", "r²SCAN response to a field in VASP, 4 runs (97 to 99 atoms): 688 to 1,645 s each on 16 vCPUs (AMD EPYC).", "r²SCAN+rVV10 force constants in VASP, 4 runs (97 to 99 atoms): 328 to 751 s each on 16 vCPUs (AMD EPYC, Intel Xeon).", "r²SCAN+rVV10 elastic constants in VASP, 6 runs (97 to 99 atoms): 708 to 1,402 s each on 16 vCPUs (AMD EPYC, Intel Xeon).", "HSE06 levels in VASP, 4 runs (97 to 99 atoms): 106 to 217 s each on 16 vCPUs (AMD EPYC, Intel Xeon).", "r²SCAN optical spectrum in VASP, 4 runs (97 to 99 atoms): 352 to 527 s each on 16 vCPUs (AMD EPYC, Intel Xeon).", "r²SCAN response to a field in VASP (again, by damped steps, as the Born charges had missed their sum rule) (97 atoms): 1,147 s on 16 vCPUs (Intel Xeon)."]}